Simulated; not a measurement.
{"formula": "Pt3GeBi5", "space_group": "P31m", "property": "electric field gradients and quadrupole couplings", "method": {"name": "r²SCAN+rVV10", "program": "dft", "known_error": "These runs use's own PAW data, which differ from the ground state's."}, "notes": ["Spin–orbit coupling is left out, which can move the gradients at and beside Pt and Bi. In our tests it moved some heavy elements' by next to nothing, and Bi's in Bi₂Se₃ by over half.", "We haven't compared a gradient at Pt with measurement, so the known error doesn't cover it."], "caution": "Some of these results are doubtful; see the notes after them.", "structure": {"cell": {"a": 6.564, "c": 5.958}, "sites": [["Pt", "3c", 0.2609, 0, 0], ["Ge", "1a", 0, 0, 0.3052], ["Bi", "2b", "1/3", "2/3", 0.2157], ["Bi", "3c", 0.6241, 0, 0.7092]], "relaxed_in": "r²SCAN+rVV10", "starting_structure": "a calculated one, made by putting other elements into a structure from the Materials Project or the Crystallography Open Database and relaxing it with the learned potential PET-OMat"}, "values": {"sites": {"Pt": {"Vzz_1e21_V_per_m2": 4.83, "asymmetry": 0.68}, "Ge": {"Vzz_1e21_V_per_m2": -14.9, "asymmetry": 0.0, "isotope": "73Ge", "quadrupole_coupling_size_MHz": 70.6, "highest_NQR_line_MHz": 11.8}, "Bi1": {"Vzz_1e21_V_per_m2": 18.2, "asymmetry": 0.0, "Vzz_axis": "along c", "isotope": "209Bi", "quadrupole_coupling_size_MHz": 186, "highest_NQR_line_MHz": 30.9}, "Bi2": {"Vzz_1e21_V_per_m2": -31.6, "asymmetry": 0.12, "Vzz_axis": "at 32° to its shortest bond (to Pt)", "isotope": "209Bi", "quadrupole_coupling_size_MHz": 322, "highest_NQR_line_MHz": 53.7}}}, "ground_state": {"method": "r²SCAN+rVV10", "program": "dft", "energy_above_hull_meV_per_atom": 75, "magnetic_order": "none"}, "notes_on_the_results": {"notes": ["The gradients are for atoms at rest. Vzz is the tensor's principal value of largest size. A coupling is the size of eQVzz/h, for the isotope's tabulated quadrupole moment Q (Stone, IAEA, INDC(NDS)-0833, 2021, and for Bi arXiv:2503.19488). A site's number counts its element's sites in the structure's order.", "By Löwdin's projections in the DFT code, Bi1's p orbital along the axis of Vzz holds 0.98 electrons, and the two across it 1.04 each on average; Bi2's p orbital along the axis of Vzz holds 1.11 electrons, and the two across it 0.99 each on average. These counts move charge from anions to cations, so they compare only between sites with like neighbours, and to about 0.03 electron. In our tests an imbalance of under 0.2 electron followed the gradient poorly.", "The gradient at Pt is what is left of large parts that cancel.", "At Pt and Ge, a coarser mesh of k-points may change the gradient by up to a quarter, or by 0.04 × 10²¹ V/m² where it is small."]}, "run_times": {"this_property": ["r²SCAN+rVV10 single point with electric field gradients (9 atoms, 2,366 k-points): 3.1 min on 4 vCPUs (Intel Xeon).", "r²SCAN+rVV10 single point with electric field gradients on a coarser k-mesh as a check (9 atoms, 1,100 k-points): 51 s on 4 vCPUs (Intel Xeon).", "r²SCAN+rVV10 single point (9 atoms, 576 k-points): 15 s on 16 vCPUs (AMD EPYC).", "Together these used 20 vCPU-minutes."]}}